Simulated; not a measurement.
{"material": "P6/mmm ThIr₅(11-21) on Im-3m Li(110)", "family": "joints between two conductors", "design": {"substrate": "Li", "film": "ThIr5", "fit": 1}, "method": "One abrupt interface between two stoichiometric slabs in vacuum, at 0 K, with the film strained to the substrate. Indices are on the axes of each space group's standard setting. Each crystal was relaxed beforehand in r²SCAN+rVV10 in VASP. The learned potential PET-MAD ranked its faces and endings, and with D3 chose the arrangement, and but for magnetic metals and some other magnets set the film's thinning and inner displacements and each slab's far face, which DFT holds as they are. r²SCAN+rVV10 in our DFT code (PAW, 480 eV, dipole correction) relaxed up to 6 Å on each side of the interface, and the same atoms of each slab alone, for up to three pairs of endings. The values are those of the pair with the highest work of separation less the cost of its two cuts, which is the potential's less what the bare slabs gain in DFT.", "check_against_measurements": {"summary": "The works were compared with published values for 30 pairs. The 6 pairs of solid elements, whose values rest on estimated surface energies, were 0.27 J/m² off (root mean square), but the 24 of a metal on a carbide, nitride or boride, mostly measured as liquid drops and then raised by 28% (the median by which the solid metals' calculated surface energies exceed their liquids' measured surface tensions), were 1.3 J/m² too high on average, and their differences hardly beat predicting none (1.15 against 1.26 J/m²). The work functions of 41 faces, nearly all of elements, were 0.31 eV off, and 0.11 eV too low on average. Works between other compounds, and the distance, are unchecked. About a fifth of the library was added after this comparison: most of its magnets, ordered alloys and semimetals, every crystal of over 24 atoms, and those with Pr, Nd or a noble gas.", "properties": {"work of separation": {"bar": "missed, with an error in a change of 1.18 J/m², against a bar of 0.45 and 1.44 for predicting no change", "least_change_taken_as_resolved": "1.45 J/m²"}, "contact potential": {"bar": "missed, with an error in a change of 0.41 eV, against a bar of 0.30 and 0.82 for predicting no change", "least_change_taken_as_resolved": "0.45 eV"}}}, "warnings": ["Nothing tests how far the two crystals would react in time, or whether this interface could be grown. Other faces, endings or oxygen contents can give very different values."], "caution": "Some of these results are doubtful; see the notes after them.", "substrate": {"formula": "Li", "space_group": "Im-3m", "lattice_lengths_A": [3.474, 3.474, 3.474], "face": "(110)", "cells_in_the_ending": 1, "outer_planes_before_relaxing": "Li, Li at 2.5 Å", "bare_work_function_eV": 3.28}, "film": {"formula": "ThIr5", "space_group": "P6/mmm", "lattice_lengths_A": [5.281, 5.281, 4.333], "face": "(11-21)", "cells_in_the_ending": 1, "outer_planes_before_relaxing": "Ir, ThIr₄ at 1.1 Å, Ir at 2.3 Å", "on_the_relaxed_bare_face": "each element's outermost atom lies at a depth of 0.0 Å for Ir and 1.0 Å for Th", "note": "The lattice lengths are the unstrained crystal's, and the bare levels the strained film's.", "bare_work_function_eV": 4.86}, "fit": "2 cells of ThIr₅(11-21) on 11 of Li(110), with [1-100] along [1-15], in 93.9 Å² and 127 atoms; the film is strained by +4.4% and −3.2% in the plane and −0.6% along its normal", "values": {"work_of_separation_J_per_m2": 2.89, "shortest_distance_across_A": 2.47, "contact_potential_eV": 1.58}, "standard_errors": {}, "definitions": {"work_of_separation_J_per_m2": "The energy to part the interface into two relaxed slabs, with the film still strained.", "shortest_distance_across_A": "The shortest distance between an atom of the substrate and one of the film.", "contact_potential_eV": "The film's work function less the substrate's, on the bare faces that join."}, "search": ["the learned potential PET-MAD, with D3's dispersion, relaxed 32 placings of 2 pairs of endings, and has a work of separation of 3.40 J/m² for this one", "ThIr₅ ends, before relaxing and in one cell of its face, in Ir, ThIr₄ at 1.1 Å, Ir at 2.3 Å"], "other_endings": ["in the same DFT with ThIr₅ ending in ThIr₄, Ir at 1.1 Å, ThIr₄ at 2.3 Å, which ranks 0.25 J/m² behind: contact potential +1.22 eV and work of separation 2.65 J/m², with a bare work function of 4.50 eV for ThIr₅ and Ir–Li nearest across (its joined cell's furthest atom, of Li, moved 1.38 Å; less sure, for a rearranged joined cell)"], "bonding": "shortest distance across 2.47 Å (Ir–Li, the film's atom first); contacts within 1.17 times their covalent radii and 0.7 Å of both atoms' shortest: Ir–Li 44.7 per nm² at 2.47–2.97 Å, Th–Li 3.2 per nm² at 3.15–3.21 Å", "structure": {"cell_A": [[-3.008, -8.509, 0.0], [10.028, -2.836, 0.0], [0.0, 0.0, 35.84]], "symbols": "Li Li Li Li Li Li Li Li Li Li Li Li Li Li Li Li Li Li Li Li Li Li Li Li Li Li Li Li Li Li Li Li Li Li Li Li Li Li Li Li Li Li Li Li Li Li Li Li Li Li Li Li Li Li Li Th Ir Ir Ir Ir Ir Th Ir Ir Ir Ir Ir Th Ir Ir Ir Ir Ir Th Ir Ir Ir Ir Ir Th Ir Ir Ir Ir Ir Th Ir Ir Ir Ir Ir Th Ir Ir Ir Ir Ir Th Ir Ir Ir Ir Ir Th Ir Ir Ir Ir Ir Th Ir Ir Ir Ir Ir Th Ir Ir Ir Ir Ir Th Ir Ir Ir Ir Ir", "substrate_atoms": 55, "positions_from_the_learned_potential_A": [[-0.01, -8.49, 6.55], [1.01, -7.09, 8.91], [-0.0, -8.51, 11.33], [0.85, -6.99, 13.82], [-1.31, -8.55, 15.94], [-1.01, -5.66, 6.55], [0.0, -4.25, 8.91], [-1.0, -5.67, 11.33], [0.01, -4.67, 15.73], [7.85, -8.98, 16.94], [3.0, -8.49, 6.55], [4.02, -7.09, 8.91], [3.01, -8.51, 11.33], [3.63, -7.64, 14.28], [1.29, -8.98, 16.05], [2.0, -5.66, 6.55], [3.01, -4.25, 8.91], [2.01, -5.67, 11.33], [3.31, -4.41, 13.58], [2.45, -5.67, 16.09], [0.99, -2.82, 6.55], [2.01, -1.42, 8.91], [1.0, -2.84, 11.33], [2.03, -1.2, 13.47], [2.2, -2.79, 15.67], [7.01, -11.33, 6.55], [-2.0, -7.09, 8.91], [0.0, 0.0, 11.33], [-2.04, -6.84, 13.76], [9.06, -2.79, 16.04], [6.01, -8.49, 6.55], [7.02, -7.09, 8.91], [6.02, -8.51, 11.33], [6.91, -7.05, 13.51], [5.77, -8.46, 15.72], [5.01, -5.66, 6.55], [6.02, -4.25, 8.91], [5.01, -5.67, 11.33], [6.43, -4.14, 13.87], [5.14, -5.76, 15.88], [4.0, -2.82, 6.55], [2.01, -9.92, 8.91], [4.01, -2.84, 11.33], [4.92, -1.62, 13.59], [4.33, -3.32, 16.88], [8.01, -5.66, 6.55], [9.03, -4.25, 8.91], [8.02, -5.67, 11.33], [-0.54, -2.03, 14.32], [7.78, -6.16, 16.1], [7.01, -2.82, 6.55], [5.02, -9.92, 8.91], [7.02, -2.84, 11.33], [5.18, -10.16, 13.47], [6.62, -1.89, 15.94], [-1.6, -6.57, 29.06], [3.39, -9.47, 29.13], [4.36, -6.79, 29.29], [2.18, -4.92, 29.12], [3.38, -1.07, 29.04], [1.92, -7.44, 28.51], [5.12, -8.36, 26.94], [-0.28, -8.21, 26.96], [0.47, -5.63, 27.26], [2.02, -9.49, 26.9], [3.52, -5.73, 27.03], [-1.87, -6.32, 26.1], [1.55, -7.26, 24.76], [2.53, -4.51, 24.82], [3.54, -1.55, 24.81], [4.89, -5.68, 24.7], [6.33, -1.82, 24.77], [4.6, -8.16, 23.91], [-2.1, -6.25, 22.6], [2.4, -9.09, 22.56], [3.38, -6.24, 22.6], [1.25, -4.67, 22.49], [2.63, -0.77, 22.51], [0.96, -7.13, 21.64], [4.46, -8.08, 20.43], [-1.28, -8.04, 20.37], [-0.3, -5.16, 20.41], [1.04, -9.34, 20.23], [2.48, -5.33, 20.26], [7.38, -8.92, 19.34], [0.78, -7.01, 18.46], [1.71, -4.06, 17.91], [2.66, -1.4, 17.88], [3.93, -5.68, 18.15], [2.5, -9.81, 18.13], [3.68, -7.87, 16.95], [4.92, -3.74, 29.06], [-0.12, -3.8, 29.13], [0.85, -1.12, 29.29], [5.69, -10.6, 29.12], [6.89, -6.75, 29.04], [8.44, -4.6, 28.51], [1.61, -2.68, 26.94], [6.24, -5.37, 26.96], [6.99, -2.79, 27.26], [8.54, -6.65, 26.9], [0.01, -0.06, 27.03], [4.65, -3.48, 26.1], [8.07, -4.42, 24.76], [6.04, -10.19, 24.82], [7.05, -7.23, 24.81], [-1.63, -8.52, 24.7], [-0.19, -4.66, 24.77], [1.09, -2.49, 23.91], [4.42, -3.41, 22.6], [-1.11, -3.42, 22.56], [-0.13, -0.57, 22.6], [4.76, -10.34, 22.49], [6.14, -6.44, 22.51], [7.48, -4.29, 21.64], [0.97, -2.42, 20.42], [5.25, -5.2, 20.35], [6.21, -2.33, 20.4], [7.58, -6.5, 20.23], [5.99, -11.0, 20.26], [3.87, -3.25, 19.32], [7.33, -4.17, 18.45], [5.22, -9.73, 17.94], [6.16, -7.06, 17.9], [-2.58, -8.51, 18.16], [-0.99, -4.14, 18.12], [0.16, -2.19, 16.94]], "relaxed_positions_A": [[-0.01, -8.49, 6.55], [1.01, -7.09, 8.91], [0.0, -8.51, 11.33], [0.84, -6.98, 13.81], [-1.39, -8.59, 15.97], [-1.01, -5.66, 6.55], [0.0, -4.25, 8.91], [-1.0, -5.67, 11.33], [-0.02, -4.61, 15.73], [7.86, -9.0, 16.94], [3.0, -8.49, 6.55], [4.02, -7.09, 8.91], [3.01, -8.51, 11.33], [3.6, -7.67, 14.35], [1.23, -8.97, 16.09], [2.0, -5.66, 6.55], [3.01, -4.25, 8.91], [2.01, -5.67, 11.33], [3.33, -4.43, 13.61], [2.41, -5.69, 16.16], [0.99, -2.82, 6.55], [2.01, -1.42, 8.91], [1.0, -2.84, 11.33], [2.1, -1.22, 13.48], [2.17, -2.8, 15.74], [7.01, -11.33, 6.55], [-2.0, -7.09, 8.91], [0.0, 0.0, 11.33], [-2.02, -6.87, 13.76], [9.01, -2.79, 16.11], [6.01, -8.49, 6.55], [7.02, -7.09, 8.91], [6.02, -8.51, 11.33], [6.85, -7.07, 13.55], [5.75, -8.49, 15.8], [5.01, -5.66, 6.55], [6.02, -4.25, 8.91], [5.01, -5.67, 11.33], [6.44, -4.14, 13.89], [5.08, -5.79, 15.91], [4.0, -2.82, 6.55], [2.01, -9.92, 8.91], [4.01, -2.84, 11.33], [4.94, -1.64, 13.61], [4.32, -3.32, 16.89], [8.01, -5.66, 6.55], [9.03, -4.25, 8.91], [8.02, -5.67, 11.33], [-0.54, -2.03, 14.38], [7.72, -6.16, 16.15], [7.01, -2.82, 6.55], [5.02, -9.92, 8.91], [7.02, -2.84, 11.33], [5.22, -10.2, 13.5], [6.58, -1.81, 15.98], [-1.63, -6.56, 29.2], [3.36, -9.46, 29.27], [4.32, -6.77, 29.43], [2.15, -4.91, 29.26], [3.35, -1.06, 29.17], [1.89, -7.42, 28.65], [5.09, -8.34, 27.07], [-0.31, -8.19, 27.09], [0.44, -5.61, 27.39], [1.99, -9.47, 27.03], [3.49, -5.71, 27.16], [-1.9, -6.3, 26.24], [1.52, -7.24, 24.9], [2.5, -4.5, 24.96], [3.51, -1.54, 24.94], [4.86, -5.67, 24.83], [6.29, -1.8, 24.91], [4.56, -8.14, 24.05], [-2.13, -6.23, 22.74], [2.37, -9.08, 22.7], [3.35, -6.23, 22.74], [1.21, -4.65, 22.63], [2.6, -0.75, 22.65], [0.97, -7.11, 21.68], [4.46, -8.03, 20.54], [-1.28, -8.05, 20.48], [-0.26, -5.08, 20.52], [1.0, -9.4, 20.4], [2.5, -5.27, 20.4], [7.45, -8.93, 19.38], [0.77, -7.02, 18.58], [1.71, -4.06, 18.05], [2.64, -1.41, 17.97], [3.91, -5.69, 18.27], [2.46, -9.77, 18.25], [3.68, -7.87, 17.11], [4.89, -3.72, 29.2], [-0.15, -3.78, 29.27], [0.81, -1.1, 29.43], [5.66, -10.58, 29.26], [6.86, -6.73, 29.17], [8.41, -4.59, 28.65], [1.58, -2.67, 27.07], [6.21, -5.35, 27.09], [6.96, -2.77, 27.39], [8.5, -6.63, 27.03], [-0.02, -0.04, 27.16], [4.61, -3.46, 26.24], [8.04, -4.4, 24.9], [6.01, -10.17, 24.96], [7.02, -7.21, 24.94], [-1.66, -8.5, 24.83], [-0.23, -4.64, 24.91], [1.05, -2.47, 24.05], [4.39, -3.4, 22.74], [-1.14, -3.4, 22.7], [-0.16, -0.55, 22.74], [4.72, -10.32, 22.63], [6.11, -6.42, 22.65], [7.49, -4.27, 21.68], [0.95, -2.37, 20.53], [5.25, -5.2, 20.47], [6.25, -2.25, 20.51], [7.53, -6.55, 20.39], [6.0, -10.94, 20.41], [3.93, -3.26, 19.35], [7.31, -4.19, 18.57], [5.22, -9.73, 18.08], [6.15, -7.08, 17.98], [-2.62, -8.53, 18.28], [-1.04, -4.11, 18.24], [0.16, -2.2, 17.1]], "largest_force_eV_per_A": 0.04}, "notes_on_the_results": {"warnings": ["The joined cell has rearranged, moving an atom of Li in Li by 2.0 Å, and another search could end elsewhere."]}, "run_times": ["structure search with the learned potential PET-MAD and D3 (127 atoms): 316 s on 16 vCPUs (AMD EPYC).", "r²SCAN+rVV10 relaxation of a slab in our DFT code, 4 runs (72 to 127 atoms): 315 to 545 s each on 16 vCPUs (AMD EPYC).", "r²SCAN+rVV10 single point of a slab in our DFT code, 5 runs (55 to 127 atoms): 25 to 525 s each on 16 vCPUs (AMD EPYC).", "r²SCAN+rVV10 relaxation of a slab in our DFT code (55 atoms): 28 s on 16 vCPUs (AMD EPYC)."]}